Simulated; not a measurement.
{"formula": "CuMoO4", "space_group": "Cmcm", "property": "magnetic ground state among collinear orders", "method": {"name": "r²SCAN+U (U = 3 eV on Cu and 2.7 eV on Mo)", "program": "dft", "known_error": "It can choose the wrong order, or give one to a crystal that really has none, and on three antiferromagnets of divalent Cu in our tests, r²SCAN with a U made the strongest coupling 1.3 to 1.9 times the measured one. Its competing phases and elements may have used any of our builds. Put on one zero, their energies agreed within 0.13 meV per atom in nine of ten, but about one magnetic run in fifty ended in another state."}, "notes": ["The moments are spins alone, and a site's is that within a sphere whose radius is about 0.4 of its atom's shortest bond.", "A label such as O2 counts that element's sites, in the structure's order.", "In our tests on ten oxides and oxychlorides of divalent Cu, the gap in r²SCAN with a U missed measured ones by 0.4 eV on average, and was from 1.0 too narrow to 0.4 too wide."], "caution": "Some of these results are doubtful; see the notes after them.", "values": {"magnetic_order": "antiferromagnetic", "kind_of_order_is_decided_in_this_method": true, "net_moment_μB_per_formula_unit": 0.0, "site_moments_μB": {"Cu": [0.74, -0.74], "O2": [0.1, -0.1, 0.0]}, "list_of_orders": [{"order": "the ground state's order (spins opposed in half of the Cu–Cu pairs at 2.96 Å and half at 5.41 Å)", "energy_meV_per_magnetic_atom": -1.5}, {"order": "spins opposed in half of the Cu–Cu pairs at 2.96 Å and none at 5.41 Å", "energy_meV_per_magnetic_atom": -1.3}, {"order": "spins opposed in half of the Cu–Cu pairs at 2.96 Å and all at 5.41 Å", "energy_meV_per_magnetic_atom": -1.2}, {"order": "spins opposed in none of the Cu–Cu pairs at 2.96 Å and half at 5.41 Å", "energy_meV_per_magnetic_atom": -0.3}, {"order": "parallel spins", "energy_meV_per_magnetic_atom": 0}, {"order": "spins opposed in all of the Cu–Cu pairs at 2.96 Å and half at 5.41 Å", "energy_meV_per_magnetic_atom": 2.9}]}, "structure": {"cell": {"a": 5.64, "b": 9.227, "c": 5.914}, "sites": [["Cu", "4a", 0, 0, 0], ["Mo", "4c", 0, 0.3615, 0.25], ["O", "8f", 0, 0.2525, 0.016], ["O", "8g", 0.234, 0.9787, 0.25]], "relaxed_in": "r²SCAN+U (U = 3 eV on Cu and 2.7 eV on Mo)", "starting_structure": "a calculated one from the Open Quantum Materials Database"}, "ground_state": {"method": "r²SCAN+U", "program": "dft", "energy_above_hull_meV_per_atom": 43}, "notes_on_the_results": {"notes": ["By their coarse meshes of k-points, the list's energies can be several meV off.", "Started from a learned potential's guess instead, DFT relaxes the crystal into another form, with space group Cmcm and 13.11 Å³ per atom, which is 10 meV per atom lower. That form is antiferromagnetic, with moments of up to 0.74 μB within atomic spheres.", "The crystal lies 43 meV per atom above another structure of this formula, a measured one (COD 1535336) in space group P-1.", "Spins are opposed in half of the Cu–Cu pairs at 2.96 Å. The spins form (111) layers 1.9 Å apart, two up and two down.", "This is the lowest state found from ten collinear starts. The list's distances and energies, per Cu, are from rougher runs with fewer k-points, on the structure relaxed from parallel spins. With the full k-points, and relaxed only where that promised a gain, this state lies 1.5 meV per Cu below parallel spins. Relaxing this order promised next to no gain, so its structure is the one to which the parallel start relaxed. The list leaves out further states, from +0.3 up.", "The electrons with a U may settle in several states, and this is the lowest that a search found in this cell."]}}